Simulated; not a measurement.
{"film": "amorphous InGaZnO₄ (cooled at 270 K/ps)", "defect": "one H in an oxygen vacancy", "method": "Plane-wave PAW DFT in VASP 6.6.1, with the potentials In_d, Ga_d_GW, Zn, O and H, at 450 eV, in a periodic amorphous cell of about 72 metal atoms, made self-consistent at the one k-point (¼, ¼, ¼). Each run begins with a rough one in PBEsol, which in a charged cell gives a BRMIX warning, as it starts from neutral atoms. Every run is a single point at a structure that r²SCAN relaxed in our DFT code, in a cell that a learned potential had quenched. A defect's structure is a minimum from a search about one site. It needn't be the lowest there, nor its charge the stable one. The cell has one defect for about 100 O, and a uniform background cancels any charge. Its O are matched to the perfect film's by the least movement, which also names any vacant site, and a distance from the defect is from the nearest of that site and its H. r²SCAN and LAK are meta-GGAs, and HSE06 is a screened hybrid. A shift is a core electron's binding energy, as XPS sees it, less its element's mean in the perfect cell. An initial-state shift has no hole, and is that of the depth of r²SCAN's 1s level, for the metals too. A shift with the hole comes from the cost in total energy of taking an electron from one atom's O 1s, In 3d, Ga 2p or Zn 2p shell and out of the cell, while the valence electrons relax, without spin, and the atoms and the other core electrons are held. That cost less the 1s level's depth is set against its mean over eight O, or two atoms of that metal, drawn at random from the perfect cell, and the difference is added to the initial-state shift. A defect's cell is aligned with the perfect one on the levels of the half of the atoms that lie furthest from the defect. The atoms described are any hydroxyl's O, the nearest metal to any H on metal and, where electrons are trapped, the nearby metal or pair of metals whose spheres gain most s electrons in r²SCAN. Beside an H, those must also match the metals that hold the electrons in our DFT code. If that leaves no O or no metal, the most changed one is added, which is that within 4 Å whose 1s level the defect moves most, up or down. In, Ga and Zn count as bonded to O within 2.65, 2.35 and 2.5 Å, and to H within 2.45, 2.2 and 2.25, and H to O within 1.3.", "film's_making": "The film is modelled by 8 cubic, periodic and stoichiometric cells of 168 atoms, with no surface and no hydrogen of their own. A learned potential cooled each from a melt, at 270 K/ps from 1,900 to 700 K, at no pressure. r²SCAN relaxed the cells to zero pressure, though a cube keeps a shear stress of about 1 GPa, and aged them: it put a vacancy (neutral, and +2) or a proton at each O, or a hydride beside each metal atom, relaxed, undid that and relaxed again, and kept any form that was over 0.04 eV lower with no O–O or metal–metal bond. A wider search can still find lower ones. A sputtered or ALD film isn't made so, and its structure may differ.", "known_errors": "An initial-state shift can have the wrong sign beside a defect: in our first 450 or so defects, r²SCAN's hole added 0.4 to 1.0 eV at a hydroxyl, and took 0.3 to 1.0 eV from a metal with trapped electrons, 0.2 ± 0.1 from a hydride's metal and 0.1 ± 0.2 from an O beside a vacancy. Beside a charged defect that was alone, with no free carriers, the shifts would be roughly 0.2 eV higher for each positive charge and lower for each negative one, which can be 100% of them, and that isn't added. The few drawn atoms leave the zero of the shifts with a hole unsure by about 0.04 eV, or 8% of a shift of 0.5 eV. In five defects' cells, a cutoff of 600 eV or four k-points moved r²SCAN's shifts by at most 0.01 eV, or 2% of their mean size. Between gases, such shifts were within about 5% of those of PySCF with all electrons, though each metal had only two or three gases. No larger cell was tried, and no second code has repeated a film.", "lab_check": "Against hydroxyls' measured O 1s shifts in eight crystalline hydroxides and oxyhydroxides, r²SCAN's were 14% (0.16 eV) off on average, mostly too small, which passes our bar of 25%. LAK's and HSE06's were 12% off. In amorphous InGaZnO₄, ZnGa₂O₄ and ZnAl₂O₄, seven separations of O 1s from a metal's line, less the same in that metal's own oxide, were 92% (0.23 eV) off in r²SCAN, which misses that bar, though the sources themselves scatter by 0.1 to 0.3 eV. The shifts of metal–metal bonds in GaSe and InSe had the right sign and were 33% too small, but are too few for a test. No shift at a vacancy or a hydride was checked.", "series": "XPS shifts: single H atoms in oxygen vacancies in amorphous InGaZnO₄ (cooled at 270 K/ps)", "cell": {"name": "cell 3, site 167", "atoms_with_no_defect": "In24 Ga24 Zn24 O96", "side_Å": 13.01, "film's_density_g/cm³": 5.75}, "charge": "+1", "hydrogen_is": "H on metal", "metals_about_the_vacant_site_in_the_perfect_film": "In2Zn2", "atoms_within_4_Å_of_the_defect_or_described_below,_by_their_numbers_in_this_cell,_xyz_in_Å": "the vacant site: -0.05 0.04 -0.22; H 167: 0.00 0.00 0.00; Zn 65: 1.57 0.63 -0.05; Zn 67: -1.24 1.22 0.84; In 7: -0.84 -1.86 0.06; O 112: -1.85 1.86 -1.00; O 148: -2.37 -0.42 1.25; O 122: 0.35 2.71 0.50; O 139: -2.30 -1.23 -1.39; O 150: 2.33 0.02 1.64; O 155: 0.46 -0.38 -3.03; O 157: 0.78 -2.64 1.21; In 20: -1.08 1.10 -2.86; O 77: 2.86 -0.74 -0.75; O 136: 0.53 -2.85 -1.45; O 162: 0.53 2.36 -2.43; In 5: 2.06 -1.51 -2.49; Ga 26: -0.15 3.46 -1.16; O 119: 2.91 2.03 -0.72; Ga 31: -3.59 -0.80 -0.14; O 123: -1.44 2.14 2.58; Ga 34: 1.88 0.69 3.24", "atoms": [{"line": "O 1s of atom 122", "is": "the most changed O within 4 Å", "neighbours_(and_how_many_O_each_metal_has)": "Ga at 1.89 Å (5 O), Zn at 2.20 Å (4 O), In at 2.20 Å (6 O), In at 2.21 Å (5 O), Zn at 2.47 Å (4 O)", "from_the_defect_Å": 2.78, "in_the_perfect_film": "Ga at 1.89 Å (5 O), In at 2.14 Å (5 O), In at 2.15 Å (5 O), Zn at 2.29 Å (5 O)", "moved_from_there_Å": 0.15, "initial-state_shift_in_r²SCAN_eV": 0.44, "of_which_the_change_from_the_perfect_film_eV": 0.36, "shift_with_the_hole_eV": {"r²SCAN": 0.3, "LAK": 0.28, "HSE06": 0.33}}, {"line": "Zn 2p of atom 65", "is": "the nearest metal to an H on metal", "neighbours": "O at 1.95, 2.01, 2.04 and 2.47 Å; H at 1.70 Å; nearest metal Zn at 3.01 Å", "from_the_defect_Å": 1.7, "in_the_perfect_film": "O at 1.87, 1.96, 2.00 and 2.01 Å; nearest metal In at 3.08 Å", "moved_from_there_Å": 0.17, "initial-state_shift_in_r²SCAN_eV": 0.81, "of_which_the_change_from_the_perfect_film_eV": 0.8, "shift_with_the_hole_eV": {"r²SCAN": 0.54, "LAK": 0.54, "HSE06": 0.55}}], "other_atoms_within_4_Å": {"columns": "the atom (and its neighbours), its distance from the defect in Å, its initial-state shift in r²SCAN, and the change in that from the perfect film, in eV", "rows": ["Zn 67 (4 O and 1 H, was 5 O) 1.93 0.72 0.66", "In 7 (5 O and 1 H, was 6 O) 2.04 0.09 0.46", "O 112 (InGa2Zn) 2.68 0.31 0.22", "O 148 (InGaZn2) 2.71 0.40 0.35", "O 139 (In2Ga, was In3Ga) 2.84 -0.15 -0.17", "O 150 (InGaZn) 2.85 -0.22 -0.05", "O 155 (In3) 2.89 -0.52 0.08", "O 157 (InGa2) 3.01 -0.14 0.09", "In 20 (5 O, was 6 O) 3.03 0.22 0.47", "O 77 (In3Zn) 3.05 0.15 -0.02", "O 136 (In2GaZn) 3.19 0.19 0.30", "O 162 (In2Ga) 3.26 -0.63 0.17", "In 5 (5 O) 3.46 -0.04 -0.06", "Ga 26 (5 O) 3.56 -0.03 0.24", "O 119 (In3Zn) 3.60 0.52 -0.13", "Ga 31 (4 O) 3.64 -0.14 0.00", "O 123 (InZn3) 3.65 -0.01 -0.14", "Ga 34 (4 O) 3.81 0.03 -0.24"]}, "initial-state_shifts_in_r²SCAN_of_the_cell's_95_O": {"mean_change_from_the_perfect_film_of_the_12_within_4_Å_eV": 0.09, "greatest_eV": {"here": 0.88, "at_the_same_sites_in_the_perfect_film": 1.0}, "number_over_+0.8_eV": {"here": 4, "at_the_same_sites_in_the_perfect_film": 6}}, "rough_addition_to_the_shifts_beside_the_defect_if_it_were_alone,_with_no_background_or_free_carriers,_as_a_point_charge_in_the_film's_calculated_static_permittivity_eV": 0.21, "mean_seconds_for_one_hole_on_16_vCPUs,_with_the_last_two_starting_from_r²SCAN's_orbitals": {"the start in PBEsol": 211, "r²SCAN": 406, "LAK": 513, "HSE06": 3133}, "run_times": ["r²SCAN ground state, with core levels and field gradients, in VASP, 2 runs (168 atoms): 511 to 626 s each on 16 vCPUs (AMD EPYC, Intel Xeon).", "single points with a core hole in r²SCAN, then LAK, then HSE06, in VASP, 2 runs (168 atoms): 3,193 to 5,337 s each on 16 vCPUs (Intel Xeon).", "LAK ground state, with core levels and field gradients, in VASP (168 atoms): 954 s on 16 vCPUs (AMD EPYC).", "HSE06 ground state, with core levels and field gradients, in VASP (168 atoms): 3,310 s on 16 vCPUs (AMD EPYC)."]}